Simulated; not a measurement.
{"material": "amorphous SiO₂/largely crystalline HfO₂ with an oxide layer of 75% Dy and 25% Nb", "family": "dipole layers between amorphous silica and largely crystalline hafnia", "design": {"dopant": "Dy", "codopant": "Nb", "share": 25}, "added_cations_1e14_per_cm2": {"Dy": 5.44, "Nb": 1.81}, "method": "Learned potentials made this structure. NEP89 quenched the two films, and PET-MAD relaxed them, and then, with every mass set to 25 u, melted the middle of the stack at 5000 K, held it at 3200 K for 4.5 ps, cooled it to 1400 K in 9 ps and then to 100 K, and relaxed it. r²SCAN in our DFT code at 500 eV (PAW, Γ point, dipole correction) then relaxed it for up to 12 steps, towards 0.12 eV/Å. Atoms tagged 0 stayed where the potentials put them, and those tagged 2 moved as one body. The undoped stacks' and crystalline oxides' values were calculated beforehand in our DFT code, with the same PAW files. A threshold shift is the vacuum step of a blank, which is the same stack with a layer of HfO₂, less this stack's. The learned potential is poor for open 4f shells, so it melted Y in place of Dy, and only the DFT relaxation tells the two apart. There Dy is trivalent, with its 4f electrons held in the core, so their levels are left out of the gap.", "check_against_measurements": "This method missed its check: for six elements, differences between mean shifts were 0.32 V off, where 0.25 was allowed and predicting no change gives 0.44. That supports a large change's direction, and not its size. The other quantities are unchecked. Measured with Dy alone, in other stacks: about −0.25 V from a 1 nm cap, of which an unknown share reached the interface (Van Elshocht et al., Journal of Vacuum Science and Technology B 27, 209, 2009). No measured shift was compared for Nb.", "limits": "There is no silicon channel, gate metal or fixed charge, and the layer was put at the interface by hand. The potentials have no explicit long-range electrostatics. PET-MAD's energies favour large dipoles more than r²SCAN's do, so it probably exaggerates differences between layers. The slab's free faces can set its gap. The melt's height is fixed by an assumed volume for each oxide, which the added thickness mostly repeats.", "note": "This is one small glass. Its step scatters from glass to glass by 0.6 to 1.2 V, depending on the layer, so only the mean of many is a prediction. A state's shares are as our DFT code divides it among the atoms, and another division would give other shares.", "caution": "Some of these results are doubtful; see the notes after them.", "zero_of_the_shifts": "The blank only adds HfO₂ to HfO₂, which should shift nothing, yet its vacuum step lies 0.26 ± 0.05 V from that of the stack with no layer, for an unknown cause. So the zero of these shifts is unsure by about that much, and those from the blank were mostly more negative than the measured ones.", "threshold_shift_of_all_cells_V": {"mean": -0.32, "standard_error": 0.066, "cells": 128, "mean_from_the_stack_with_no_layer": -0.056}, "r2SCAN": {"vacuum_step_hafnia_less_silica_eV": -1.214, "slab_gap_eV": 3.582, "highest_filled_state_shares": {"O": 0.95, "Si": 0.03, "Hf": 0.0, "Dy": 0.02, "Nb": 0.0}, "lowest_empty_state_shares": {"O": 0.34, "Si": 0.0, "Hf": 0.06, "Dy": 0.01, "Nb": 0.59}, "threshold_shift_V": -0.404, "largest_force_left_eV_per_angstrom": 0.067, "dopants": {"Dy": {"effective_coordination_number": 5.08, "oxygen_bond_angstrom": 2.253, "share_of_its_oxygens_on_Si": 0.33, "share_of_its_oxygens_on_Hf": 0.63}, "Nb": {"effective_coordination_number": 4.9, "oxygen_bond_angstrom": 1.928, "share_of_its_oxygens_on_Si": 0.55, "share_of_its_oxygens_on_Hf": 0.55}}, "Si_O_Si_bridges": 41, "oxygens_on_one_Si": 14, "O_O_bonds": 0}, "structure_from_the_learned_potentials": {"cell_angstrom": [10.5, 10.5, 30.0], "elements": "O O O O O O Si Si O Si Si O Si Si O O O Si O O O O O Si O Si O O O O O O Si O O Si Si Si O Si O O O O Si O O O Si O O Si Si Si O Si O O O Si O Si O O O Si O O O Si O O O Hf O Hf O O Hf O O O O O Hf Hf O O O O O O Hf O Hf O O O O Hf O O O O O O Hf Hf Hf Hf O O Hf O O O Hf Hf O O O Hf O O O Hf Hf Hf O Hf O O O Hf Hf O O Hf O O O O O Hf O O O O Dy Dy Dy O Dy O O O Dy Dy O Nb O Nb O O O O", "tags": "0100101101011100000011111000011001011101100101010000111000100011111111112112211222121222121121121111222111121211222221222121222221211211121121111111111111111111111111", "positions_angstrom": [[6.141, 8.973, 7.721], [3.335, 2.224, 11.328], [9.391, 1.949, 9.481], [10.166, 5.298, 6.675], [0.927, 7.812, 10.321], [6.963, 2.756, 8.834], [8.335, 3.183, 9.565], [1.024, 10.352, 13.646], [1.742, 6.793, 5.903], [4.95, 8.754, 10.744], [8.683, 5.002, 7.281], [10.006, 10.473, 14.102], [2.928, 2.073, 12.916], [5.299, 9.992, 16.169], [5.403, 3.307, 6.876], [3.148, 7.397, 8.08], [1.824, 9.548, 8.404], [3.17, 6.574, 6.675], [3.683, 3.306, 8.853], [4.172, 9.455, 9.47], [6.538, 9.02, 11.007], [7.814, 2.747, 16.342], [9.343, 7.41, 15.207], [3.267, 3.594, 10.474], [4.719, 7.169, 10.615], [0.199, 6.823, 6.425], [8.494, 9.266, 6.997], [4.538, 7.1, 5.947], [6.724, 8.22, 5.426], [3.985, 1.049, 13.592], [5.846, 1.024, 15.965], [7.877, 6.436, 7.06], [0.592, 8.653, 8.991], [1.817, 4.257, 10.95], [10.077, 9.801, 9.474], [9.024, 0.41, 9.941], [0.753, 7.806, 11.912], [4.927, 10.332, 13.272], [7.638, 0.006, 9.235], [8.737, 7.675, 13.739], [5.225, 3.645, 16.409], [3.407, 5.007, 6.927], [8.854, 4.558, 8.854], [1.448, 9.078, 12.645], [5.357, 8.448, 6.364], [1.629, 6.506, 12.41], [4.016, 9.436, 6.706], [1.524, 1.222, 12.951], [8.147, 7.855, 6.215], [7.968, 3.675, 6.596], [6.979, 1.038, 6.888], [7.304, 10.127, 7.709], [6.273, 2.419, 16.668], [5.371, 5.702, 10.361], [8.676, 0.138, 11.509], [4.506, 4.257, 7.842], [0.11, 7.644, 7.827], [5.345, 5.358, 8.756], [6.814, 5.651, 11.06], [3.329, 9.028, 8.154], [9.567, 7.525, 5.447], [6.842, 2.643, 7.224], [7.982, 3.26, 11.112], [0.787, 1.992, 15.909], [0.551, 4.393, 13.577], [7.408, 9.847, 12.135], [4.388, 4.619, 11.037], [5.263, 10.111, 19.12], [9.76, 7.772, 12.465], [0.928, 4.972, 12.142], [4.538, 6.647, 15.113], [5.974, 2.303, 18.32], [10.436, 3.656, 24.572], [1.869, 0.472, 16.675], [0.046, 8.021, 20.56], [10.434, 10.347, 23.047], [5.185, 9.228, 22.76], [6.834, 2.556, 20.727], [3.464, 9.071, 18.839], [5.184, 6.506, 22.561], [5.185, 3.977, 22.751], [6.932, 3.657, 24.57], [3.772, 2.5, 19.868], [8.684, 9.232, 22.754], [5.273, 1.167, 20.422], [6.934, 5.095, 23.041], [10.437, 6.463, 24.512], [10.432, 1.213, 24.524], [7.029, 0.013, 20.885], [1.683, 9.227, 22.755], [10.398, 5.315, 20.88], [3.241, 5.341, 20.923], [1.684, 7.754, 24.144], [4.581, 7.457, 18.212], [5.015, 5.973, 16.833], [8.685, 3.982, 22.758], [10.488, 10.243, 17.069], [1.583, 8.456, 18.154], [7.014, 5.294, 20.931], [7.156, 9.233, 18.808], [5.192, 1.256, 22.563], [8.684, 6.509, 22.558], [3.431, 8.903, 24.574], [8.61, 0.15, 18.869], [3.485, 0.184, 20.949], [1.965, 9.868, 14.931], [7.131, 4.056, 19.381], [1.684, 2.508, 24.149], [8.807, 6.82, 20.367], [5.184, 7.756, 24.147], [10.27, 4.758, 16.738], [8.911, 2.914, 19.242], [10.436, 5.093, 23.041], [3.435, 6.46, 24.516], [1.689, 6.504, 22.558], [10.433, 8.904, 24.571], [3.434, 10.341, 23.046], [10.495, 9.527, 19.052], [6.934, 6.463, 24.515], [6.935, 8.905, 24.573], [8.685, 1.261, 22.563], [1.926, 1.514, 20.427], [1.686, 3.975, 22.754], [1.082, 5.962, 18.69], [3.436, 3.654, 24.571], [3.435, 5.093, 23.041], [8.684, 7.759, 24.143], [5.186, 2.509, 24.145], [3.437, 1.212, 24.515], [8.554, 1.38, 20.478], [1.68, 1.254, 22.566], [7.755, 8.926, 13.427], [3.137, 4.796, 17.289], [6.935, 10.347, 23.048], [10.405, 4.356, 18.782], [10.499, 0.449, 20.724], [3.214, 7.951, 20.451], [8.685, 2.509, 24.15], [1.208, 2.983, 19.362], [9.029, 8.137, 18.55], [6.939, 1.214, 24.523], [8.086, 3.787, 13.661], [1.934, 0.259, 18.845], [1.682, 6.607, 20.481], [6.505, 9.209, 16.901], [1.75, 6.524, 15.4], [8.613, 5.435, 18.923], [7.913, 6.29, 13.528], [9.344, 1.089, 15.777], [8.382, 5.043, 15.469], [1.723, 4.153, 15.366], [6.923, 5.806, 16.728], [3.006, 7.741, 14.246], [6.343, 0.4, 12.764], [4.998, 9.434, 14.64], [3.818, 9.907, 16.87], [0.341, 7.09, 16.837], [5.039, 6.514, 20.319], [9.931, 5.242, 11.495], [8.197, 4.818, 12.175], [4.285, 9.256, 12.188], [3.971, 3.349, 18.069], [6.993, 7.782, 20.155], [2.968, 3.381, 13.801], [3.137, 2.053, 17.101], [5.306, 4.815, 18.844]]}, "structure_after_r2SCAN": {"cell_angstrom": [10.5, 10.5, 30.0], "elements": "O O O O O O Si Si O Si Si O Si Si O O O Si O O O O O Si O Si O O O O O O Si O O Si Si Si O Si O O O O Si O O O Si O O Si Si Si O Si O O O Si O Si O O O Si O O O Si O O O Hf O Hf O O Hf O O O O O Hf Hf O O O O O O Hf O Hf O O O O Hf O O O O O O Hf Hf Hf Hf O O Hf O O O Hf Hf O O O Hf O O O Hf Hf Hf O Hf O O O Hf Hf O O Hf O O O O O Hf O O O O Dy Dy Dy O Dy O O O Dy Dy O Nb O Nb O O O O", "tags": "0100101101011100000011111000011001011101100101010000111000100011111111112112211222121222121121121111222111121211222221222121222221211211121121111111111111111111111111", "positions_angstrom": [[6.141, 8.973, 7.721], [3.441, 2.18, 11.232], [9.391, 1.949, 9.481], [10.166, 5.298, 6.675], [0.98, 7.781, 10.275], [6.963, 2.756, 8.834], [8.334, 3.183, 9.57], [1.194, 10.268, 13.56], [1.742, 6.793, 5.903], [4.986, 8.775, 10.724], [8.683, 5.002, 7.281], [10.187, 10.386, 14.04], [2.992, 2.061, 12.802], [5.624, 10.206, 15.99], [5.403, 3.307, 6.876], [3.148, 7.397, 8.08], [1.824, 9.548, 8.404], [3.17, 6.574, 6.675], [3.683, 3.306, 8.853], [4.172, 9.455, 9.47], [6.584, 8.987, 10.987], [8.13, 2.876, 16.214], [9.533, 7.476, 15.135], [3.235, 3.579, 10.454], [4.699, 7.199, 10.63], [0.199, 6.823, 6.425], [8.494, 9.266, 6.997], [4.538, 7.1, 5.947], [6.724, 8.22, 5.426], [4.101, 1.154, 13.567], [6.18, 1.206, 15.64], [7.877, 6.436, 7.06], [0.592, 8.653, 8.991], [1.747, 4.108, 10.98], [10.077, 9.801, 9.474], [9.036, 0.415, 9.924], [0.841, 7.734, 11.867], [5.028, 10.438, 13.192], [7.638, 0.006, 9.235], [8.859, 7.729, 13.692], [5.497, 3.802, 16.108], [3.407, 5.007, 6.927], [8.854, 4.558, 8.854], [1.6, 8.974, 12.59], [5.357, 8.448, 6.364], [1.659, 6.401, 12.327], [4.016, 9.436, 6.706], [1.655, 1.124, 12.813], [8.147, 7.855, 6.215], [7.968, 3.675, 6.596], [6.979, 1.038, 6.888], [7.304, 10.127, 7.709], [6.556, 2.593, 16.397], [5.315, 5.715, 10.362], [8.737, 0.136, 11.488], [4.506, 4.257, 7.842], [0.11, 7.644, 7.827], [5.345, 5.358, 8.756], [6.741, 5.646, 11.088], [3.329, 9.028, 8.154], [9.567, 7.525, 5.447], [6.842, 2.643, 7.224], [7.968, 3.253, 11.111], [0.959, 2.036, 15.693], [0.499, 4.461, 13.671], [7.467, 9.846, 12.088], [4.271, 4.685, 11.022], [5.57, 10.356, 18.955], [9.842, 7.801, 12.392], [0.894, 4.898, 12.169], [4.941, 6.769, 14.956], [6.149, 2.449, 18.011], [10.78, 3.973, 24.352], [2.138, 0.606, 16.482], [0.415, 8.31, 20.362], [10.778, 10.664, 22.827], [5.529, 9.545, 22.539], [7.134, 2.868, 20.335], [3.821, 9.272, 18.605], [5.528, 6.823, 22.34], [5.529, 4.294, 22.53], [7.276, 3.974, 24.349], [4.07, 2.725, 19.614], [9.028, 9.549, 22.534], [5.601, 1.466, 20.185], [7.278, 5.412, 22.82], [10.781, 6.78, 24.292], [10.776, 1.53, 24.304], [7.383, 0.324, 20.652], [2.027, 9.544, 22.535], [10.769, 5.611, 20.679], [3.573, 5.623, 20.724], [2.028, 8.071, 23.924], [4.931, 7.653, 17.978], [5.355, 6.081, 16.682], [9.029, 4.299, 22.538], [10.789, 10.309, 16.884], [1.951, 8.708, 17.936], [7.392, 5.588, 20.636], [7.487, 9.565, 18.689], [5.536, 1.573, 22.343], [9.028, 6.826, 22.337], [3.775, 9.22, 24.354], [8.945, 0.51, 18.621], [3.812, 0.484, 20.755], [2.211, 9.86, 14.811], [7.498, 4.464, 18.968], [2.028, 2.825, 23.928], [9.116, 7.135, 20.176], [5.528, 8.073, 23.926], [10.627, 4.923, 16.617], [9.257, 3.275, 19.026], [10.781, 5.41, 22.82], [3.779, 6.777, 24.296], [2.033, 6.821, 22.338], [10.777, 9.221, 24.351], [3.778, 10.658, 22.826], [10.826, 9.798, 18.893], [7.278, 6.78, 24.295], [7.279, 9.222, 24.352], [9.03, 1.578, 22.343], [2.252, 1.753, 20.219], [2.03, 4.292, 22.534], [1.494, 6.232, 18.477], [3.78, 3.971, 24.351], [3.779, 5.41, 22.821], [9.028, 8.076, 23.922], [5.53, 2.826, 23.925], [3.781, 1.529, 24.295], [8.865, 1.739, 20.236], [2.025, 1.571, 22.346], [7.839, 8.96, 13.393], [3.509, 5.02, 17.041], [7.279, 10.664, 22.828], [10.787, 4.649, 18.666], [10.817, 0.738, 20.521], [3.597, 8.222, 20.249], [9.029, 2.826, 23.929], [1.567, 3.241, 19.156], [9.313, 8.468, 18.446], [7.283, 1.531, 24.303], [8.007, 3.829, 13.66], [2.228, 0.503, 18.636], [2.043, 6.908, 20.272], [6.848, 9.483, 16.753], [2.053, 6.617, 15.231], [9.051, 5.816, 18.708], [8.049, 6.331, 13.518], [9.544, 1.091, 15.689], [8.751, 5.063, 15.364], [1.948, 4.2, 15.319], [7.284, 5.583, 16.876], [3.329, 7.781, 14.078], [6.426, 0.469, 12.624], [5.225, 9.532, 14.535], [4.157, 10.224, 16.71], [0.683, 7.303, 16.654], [5.38, 6.745, 20.105], [9.909, 5.181, 11.505], [8.145, 4.822, 12.173], [4.342, 9.343, 12.153], [4.266, 3.504, 17.812], [7.292, 8.092, 19.995], [2.935, 3.434, 13.576], [3.266, 2.342, 16.8], [5.525, 4.983, 18.69]]}, "notes_on_the_results": {"known_limit": "Where our DFT code holds a lanthanide's 4f shell in the core, it uses pslibrary's PAW files with an added f projector. That projector was set by agreement with VASP, so a repeat in VASP isn't wholly independent. "}, "run_times": ["melt and quench of 2 cells with the learned potential PET-MAD, 64 runs (166 atoms): 2,020 to 5,031 s each on 4 vCPUs (AMD EPYC, Intel Xeon).", "r²SCAN relaxation in our DFT code, 128 runs (166 atoms): 117 to 952 s each on 16 vCPUs (AMD EPYC, Intel Xeon).", "HSE06 single point in our DFT code, 4 runs (166 atoms): 514 to 1,185 s each on 16 vCPUs (AMD EPYC, Intel Xeon)."]}